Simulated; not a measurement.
{"film": "amorphous In–Zn oxide (In:Zn = 1:5)", "defect": "one added H", "method": "Plane-wave PAW DFT in VASP 6.6.1, with the potentials In_d, Ga_d_GW, Zn, O and H, at 450 eV, in a periodic amorphous cell of about 72 metal atoms, made self-consistent at the one k-point (¼, ¼, ¼). Each run begins with a rough one in PBEsol, which in a charged cell gives a BRMIX warning, as it starts from neutral atoms. Every run is a single point at a structure that r²SCAN relaxed in our DFT code, in a cell that a learned potential had quenched. A defect's structure is a minimum from a search about one site. It needn't be the lowest there, nor its charge the stable one. The cell has one defect for about 100 O, and a uniform background cancels any charge. Its O are matched to the perfect film's by the least movement, which also names any vacant site, and a distance from the defect is from the nearest of that site and its H. r²SCAN and LAK are meta-GGAs, and HSE06 is a screened hybrid. A shift is a core electron's binding energy, as XPS sees it, less its element's mean in the perfect cell. An initial-state shift has no hole, and is that of the depth of r²SCAN's 1s level, for the metals too. A shift with the hole comes from the cost in total energy of taking an electron from one atom's O 1s, In 3d, Ga 2p or Zn 2p shell and out of the cell, while the valence electrons relax, without spin, and the atoms and the other core electrons are held. That cost less the 1s level's depth is set against its mean over eight O, or two atoms of that metal, drawn at random from the perfect cell, and the difference is added to the initial-state shift. A defect's cell is aligned with the perfect one on the levels of the half of the atoms that lie furthest from the defect. The atoms described are any hydroxyl's O, the nearest metal to any H on metal and, where electrons are trapped, the nearby metal or pair of metals whose spheres gain most s electrons in r²SCAN. Beside an H, those must also match the metals that hold the electrons in our DFT code. If that leaves no O or no metal, the most changed one is added, which is that within 4 Å whose 1s level the defect moves most, up or down. In, Ga and Zn count as bonded to O within 2.65, 2.35 and 2.5 Å, and to H within 2.45, 2.2 and 2.25, and H to O within 1.3.", "film's_making": "The film is modelled by 6 cubic, periodic and stoichiometric cells of 150 atoms, with no surface and no hydrogen of their own. A learned potential cooled each from a melt, at 30 K/ps from 1,900 to 700 K, at no pressure. Most compositions were cooled more slowly, but those like this one then tend to crystallise. 2 more of this film's cells were dropped for beginning to crystallise. r²SCAN relaxed the cells to zero pressure, though a cube keeps a shear stress of about 1 GPa, and aged them: it put a vacancy (neutral, and +2) or a proton at each O, or a hydride beside each metal atom, relaxed, undid that and relaxed again, and kept any form that was over 0.04 eV lower with no O–O or metal–metal bond. A wider search can still find lower ones. A sputtered or ALD film isn't made so, and its structure may differ.", "known_errors": "An initial-state shift can have the wrong sign beside a defect: in our first 450 or so defects, r²SCAN's hole added 0.4 to 1.0 eV at a hydroxyl, and took 0.3 to 1.0 eV from a metal with trapped electrons, 0.2 ± 0.1 from a hydride's metal and 0.1 ± 0.2 from an O beside a vacancy. Beside a charged defect that was alone, with no free carriers, the shifts would be roughly 0.2 eV higher for each positive charge and lower for each negative one, which can be 100% of them, and that isn't added. The few drawn atoms leave the zero of the shifts with a hole unsure by about 0.04 eV, or 8% of a shift of 0.5 eV. In five defects' cells, a cutoff of 600 eV or four k-points moved r²SCAN's shifts by at most 0.01 eV, or 2% of their mean size. Between gases, such shifts were within about 5% of those of PySCF with all electrons, though each metal had only two or three gases. No larger cell was tried, and no second code has repeated a film.", "lab_check": "Against hydroxyls' measured O 1s shifts in eight crystalline hydroxides and oxyhydroxides, r²SCAN's were 14% (0.16 eV) off on average, mostly too small, which passes our bar of 25%. LAK's and HSE06's were 12% off. In amorphous InGaZnO₄, ZnGa₂O₄ and ZnAl₂O₄, seven separations of O 1s from a metal's line, less the same in that metal's own oxide, were 92% (0.23 eV) off in r²SCAN, which misses that bar, though the sources themselves scatter by 0.1 to 0.3 eV. The shifts of metal–metal bonds in GaSe and InSe had the right sign and were 33% too small, but are too few for a test. No shift at a vacancy or a hydride was checked.", "series": "XPS shifts: added H atoms in amorphous In–Zn oxide (In:Zn = 1:5)", "cell": {"name": "cell 1, site 148", "atoms_with_no_defect": "In12 Zn60 O78", "side_Å": 12.31, "film's_density_g/cm³": 5.92}, "charge": "+1", "hydrogen_is": "a hydroxyl", "atoms_within_4_Å_of_the_defect_or_described_below,_by_their_numbers_in_this_cell,_xyz_in_Å": "H 150: 0.00 0.00 0.00; O 92: -0.35 0.77 -0.48; O 109: 0.54 -1.12 1.67; Zn 44: -1.30 -1.72 1.09; Zn 22: 0.35 2.45 0.42; Zn 52: 1.31 0.55 2.14; Zn 65: -0.02 0.90 -2.41; Zn 59: -2.39 1.18 -0.17; O 121: 1.59 -0.83 -1.99; O 122: -2.28 -0.08 1.45; Zn 57: -0.05 -2.14 -1.70; O 115: 2.24 1.63 0.57; Zn 14: 2.08 -1.97 0.79; In 5: 2.89 0.50 -1.05; O 119: 0.07 1.99 2.50; O 105: -1.78 -2.60 -0.58; O 146: -0.76 -0.76 -3.14; O 74: -1.60 3.05 0.19; O 148: 1.14 -3.25 -0.41; Zn 35: -1.71 1.01 2.97; O 88: 1.81 1.82 -2.79; O 137: 3.65 -1.05 0.15; O 136: -3.15 0.88 -2.06; Zn 62: -0.24 -1.61 3.55; O 80: -1.01 2.66 -2.69", "about_this_form": ["A wider search in r²SCAN has since found a lower form at this site and charge.", "The film doesn't go back once this defect is undone, so its changes include a lasting rearrangement."], "atoms": [{"line": "O 1s of atom 92", "is": "a hydroxyl's O", "neighbours_(and_how_many_O_each_metal_has)": "Zn at 1.97 Å (5 O), Zn at 2.03 Å (5 O), Zn at 2.10 Å (5 O); H at 0.969 Å", "from_the_defect_Å": 0.97, "in_the_perfect_film": "Zn at 1.92 Å (4 O), Zn at 1.99 Å (5 O), Zn at 2.09 Å (5 O), Zn at 2.12 Å (5 O)", "moved_from_there_Å": 0.2, "initial-state_shift_in_r²SCAN_eV": 0.5, "of_which_the_change_from_the_perfect_film_eV": 1.03, "shift_with_the_hole_eV": {"r²SCAN": 1.3, "LAK": 1.44, "HSE06": 1.29}}, {"line": "Zn 2p of atom 62", "is": "the most changed metal within 4 Å", "neighbours": "O at 1.93, 1.94, 1.95 and 2.09 Å; nearest metal Zn at 2.68 Å", "from_the_defect_Å": 3.91, "in_the_perfect_film": "O at 1.94, 1.95, 1.96 and 1.98 Å; nearest metal Zn at 2.84 Å", "moved_from_there_Å": 0.2, "initial-state_shift_in_r²SCAN_eV": -0.09, "of_which_the_change_from_the_perfect_film_eV": 0.22, "shift_with_the_hole_eV": {"r²SCAN": -0.09, "LAK": -0.1, "HSE06": -0.1}}], "other_atoms_within_4_Å": {"columns": "the atom (and its neighbours), its distance from the defect in Å, its initial-state shift in r²SCAN, and the change in that from the perfect film, in eV", "rows": ["O 109 (Zn4) 2.08 -0.05 0.14", "Zn 44 (4 O, was 5 O) 2.41 -0.39 0.13", "Zn 22 (5 O) 2.51 -0.21 0.03", "Zn 52 (4 O) 2.56 0.02 0.15", "Zn 65 (5 O, was 4 O) 2.57 -0.18 0.07", "Zn 59 (5 O) 2.67 -0.43 0.00", "O 121 (InZn3) 2.68 -0.58 -0.32", "O 122 (Zn4) 2.70 -0.47 0.16", "Zn 57 (5 O, was 4 O) 2.73 -0.25 -0.13", "O 115 (In2Zn2) 2.83 -0.01 0.09", "Zn 14 (4 O) 2.98 -0.50 0.01", "In 5 (5 O) 3.12 -0.38 -0.22", "O 119 (Zn4) 3.20 0.21 0.01", "O 105 (InZn3) 3.20 0.32 0.05", "O 146 (Zn4) 3.31 -0.49 -0.17", "O 74 (InZn3) 3.45 -0.31 -0.05", "O 148 (Zn4) 3.47 -0.01 0.34", "Zn 35 (4 O) 3.57 -0.23 -0.03", "O 88 (In3Zn) 3.80 0.33 -0.14", "O 137 (InZn2) 3.80 -0.84 -0.09", "O 136 (InZn3) 3.87 -0.25 -0.12", "O 80 (InZn3, was In2Zn3) 3.92 -0.20 -0.06"]}, "initial-state_shifts_in_r²SCAN_of_the_cell's_77_O_other_than_a_hydroxyl's": {"mean_change_from_the_perfect_film_of_the_13_within_4_Å_eV": -0.01, "greatest_eV": {"here": 0.89, "at_the_same_sites_in_the_perfect_film": 1.0}, "number_over_+0.8_eV": {"here": 1, "at_the_same_sites_in_the_perfect_film": 1}}, "rough_addition_to_the_shifts_beside_the_defect_if_it_were_alone,_with_no_background_or_free_carriers,_as_a_point_charge_in_the_film's_calculated_static_permittivity_eV": 0.23, "mean_seconds_for_one_hole_on_16_vCPUs,_with_the_last_two_starting_from_r²SCAN's_orbitals": {"the start in PBEsol": 150, "r²SCAN": 262, "LAK": 313, "HSE06": 1621}, "run_times": ["r²SCAN ground state, with core levels and field gradients, in VASP, 2 runs (150 to 151 atoms): 469 to 479 s each on 16 vCPUs (AMD EPYC).", "single points with a core hole in r²SCAN, then LAK, then HSE06, in VASP, 2 runs (151 atoms): 1,881 to 2,817 s each on 16 vCPUs (AMD EPYC, Intel Xeon).", "LAK ground state, with core levels and field gradients, in VASP (151 atoms): 367 s on 16 vCPUs (AMD EPYC).", "HSE06 ground state, with core levels and field gradients, in VASP (151 atoms): 3,468 s on 16 vCPUs (AMD EPYC)."]}